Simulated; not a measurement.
{"series": "On amorphous AlF₃, one Al atom takes one CH₃ after another", "what_changes": "their number", "about": "These values are gathered from the members' own records, and the series may have further members that aren't given here. A pair of members is compared in the methods that have both. The methods disagree on it if two put it in opposite orders, each by more than any stated margin, and it's otherwise too close to tell if one is within that margin. Signs are counted likewise. A percentage is null where the mean size is within the margin. Agreement between methods doesn't show that they're right.", "quantities": [{"quantity": "the energy to take up the last ligand from its acid, in eV", "methods_and_checks": ["A model of a step in thermal atomic layer etching. Materials and reagents are varied systematically, so this pair needn't be a known or workable etch. Each value is the energy of its equation's right side less the left, so a large positive one is a very unfavourable step. What isn't in square brackets is a gas. Each gas is the one written molecule, though some would condense or form dimers, as those of Al and Ga do strongly. Plane-wave PAW DFT, with no zero-point terms. Learned potentials proposed the structures, r²SCAN+rVV10 converged them, and any other method is a single point on those. RPBE has no dispersion term, so can put a state that dispersion binds, as it does a large adsorbed molecule, far too high. This sort missed our check against the temperatures at which chlorosilanes and TiCl₄ begin to etch fluoride powders, which tests only an order. Over 17 cases, the energy of an atom's whole removal from one flat face in r²SCAN+rVV10 put 28 of 38 like pairs (74%) in the measured order, where the mark was 75% and chance gives 50%. Those cases rest on seven slabs, and no other ligand or sort of surface was tested. With two or more ligands on the atom, one search alone can miss a far lower form. "], "members": [{"member": "1", "note": "[surface] + CH₄ → [Al with 1 CH₃] + HF. Its own record lists a doubt.", "r²SCAN+rVV10": 1.95, "HSE06-D3(BJ)": 1.8, "rev-vdW-DF2": 1.81, "RPBE": 1.81, "ωB97M-V": 1.86}, {"member": "2", "note": "[Al with 1 CH₃] + CH₄ → [Al with 2 CH₃] + HF. By DFT, the surface with 2 CH₃ on its Al atom and 2 F fewer is metastable by about 0.3 eV. Its own record lists a doubt.", "r²SCAN+rVV10": 3.05, "HSE06-D3(BJ)": 2.86, "rev-vdW-DF2": 2.95, "RPBE": 3.14, "ωB97M-V": 2.97}, {"member": "3", "note": "[Al with 2 CH₃] + CH₄ → [Al with 3 CH₃] + HF. By a learned potential, the surface with 3 CH₃ on its Al atom and 3 F fewer is metastable by about 0.8 eV. Its own record lists a doubt.", "r²SCAN+rVV10": 3.01, "HSE06-D3(BJ)": 2.82, "rev-vdW-DF2": 2.87, "RPBE": 2.98, "ωB97M-V": 2.94}], "agreement": {"margin": 0.03, "all methods but RPBE": {"on_each_member's_sign": {"agree": 3, "disagree": 0}, "on_each_pair's_order": {"agree": 2, "disagree": 0, "too_close_to_tell": 1}}, "all methods": {"on_each_member's_sign": {"agree": 3, "disagree": 0}, "on_each_pair's_order": {"agree": 2, "disagree": 0, "too_close_to_tell": 1}}, "HSE06-D3(BJ) against r²SCAN+rVV10": {"on_each_member's_sign": {"agree": 3, "disagree": 0}, "on_each_pair's_order": {"agree": 3, "disagree": 0}, "mean_difference": -0.177, "mean_absolute_difference_as_percent_of_the_mean_size": 6.6, "mean_absolute_difference_in_changes_between_members_as_percent_of_their_mean_size": 3.6}, "rev-vdW-DF2 against r²SCAN+rVV10": {"on_each_member's_sign": {"agree": 3, "disagree": 0}, "on_each_pair's_order": {"agree": 3, "disagree": 0}, "mean_difference": -0.127, "mean_absolute_difference_as_percent_of_the_mean_size": 4.7, "mean_absolute_difference_in_changes_between_members_as_percent_of_their_mean_size": 3.6}, "ωB97M-V against r²SCAN+rVV10": {"on_each_member's_sign": {"agree": 3, "disagree": 0}, "on_each_pair's_order": {"agree": 2, "disagree": 0, "too_close_to_tell": 1}, "mean_difference": -0.08, "mean_absolute_difference_as_percent_of_the_mean_size": 3.0, "mean_absolute_difference_in_changes_between_members_as_percent_of_their_mean_size": 1.8}, "RPBE against r²SCAN+rVV10": {"on_each_member's_sign": {"agree": 3, "disagree": 0}, "on_each_pair's_order": {"agree": 3, "disagree": 0}, "mean_difference": -0.0267, "mean_absolute_difference_as_percent_of_the_mean_size": 3.2, "mean_absolute_difference_in_changes_between_members_as_percent_of_their_mean_size": 20.9}}}, {"quantity": "the energy for the atom to leave with its ligands, in eV", "methods_and_checks": ["A model of a step in thermal atomic layer etching. Materials and reagents are varied systematically, so this pair needn't be a known or workable etch. Each value is the energy of its equation's right side less the left, so a large positive one is a very unfavourable step. What isn't in square brackets is a gas. Each gas is the one written molecule, though some would condense or form dimers, as those of Al and Ga do strongly. Plane-wave PAW DFT, with no zero-point terms. Learned potentials proposed the structures, r²SCAN+rVV10 converged them, and any other method is a single point on those. RPBE has no dispersion term, so can put a state that dispersion binds, as it does a large adsorbed molecule, far too high. This sort missed our check against the temperatures at which chlorosilanes and TiCl₄ begin to etch fluoride powders, which tests only an order. Over 17 cases, the energy of an atom's whole removal from one flat face in r²SCAN+rVV10 put 28 of 38 like pairs (74%) in the measured order, where the mark was 75% and chance gives 50%. Those cases rest on seven slabs, and no other ligand or sort of surface was tested. With two or more ligands on the atom, one search alone can miss a far lower form. "], "members": [{"member": "1", "note": "[Al with 1 CH₃] → [vacancy] + AlF₂(CH₃). Its own record lists a doubt.", "r²SCAN+rVV10": 4.2, "HSE06-D3(BJ)": 3.76, "rev-vdW-DF2": 3.54, "RPBE": 2.25, "ωB97M-V": 4.03}, {"member": "2", "note": "[Al with 2 CH₃] → [vacancy] + AlF(CH₃)₂. By DFT, the surface with 2 CH₃ on its Al atom and 2 F fewer is metastable by about 0.3 eV. Its own record lists a doubt.", "r²SCAN+rVV10": 3.18, "HSE06-D3(BJ)": 2.81, "rev-vdW-DF2": 2.56, "RPBE": 1.03, "ωB97M-V": 3.04}, {"member": "3", "note": "[Al with 3 CH₃] → [vacancy] + Al(CH₃)₃. By a learned potential, the surface with 3 CH₃ on its Al atom and 3 F fewer is metastable by about 0.8 eV. Its own record lists a doubt.", "r²SCAN+rVV10": 2.34, "HSE06-D3(BJ)": 2.03, "rev-vdW-DF2": 1.79, "RPBE": 0.11, "ωB97M-V": 2.22}], "agreement": {"margin": 0.03, "all methods but RPBE": {"on_each_member's_sign": {"agree": 3, "disagree": 0}, "on_each_pair's_order": {"agree": 3, "disagree": 0}}, "all methods": {"on_each_member's_sign": {"agree": 3, "disagree": 0}, "on_each_pair's_order": {"agree": 3, "disagree": 0}}, "HSE06-D3(BJ) against r²SCAN+rVV10": {"on_each_member's_sign": {"agree": 3, "disagree": 0}, "on_each_pair's_order": {"agree": 3, "disagree": 0}, "mean_difference": -0.373, "mean_absolute_difference_as_percent_of_the_mean_size": 11.5, "mean_absolute_difference_in_changes_between_members_as_percent_of_their_mean_size": 7.0}, "rev-vdW-DF2 against r²SCAN+rVV10": {"on_each_member's_sign": {"agree": 3, "disagree": 0}, "on_each_pair's_order": {"agree": 3, "disagree": 0}, "mean_difference": -0.61, "mean_absolute_difference_as_percent_of_the_mean_size": 18.8, "mean_absolute_difference_in_changes_between_members_as_percent_of_their_mean_size": 5.9}, "ωB97M-V against r²SCAN+rVV10": {"on_each_member's_sign": {"agree": 3, "disagree": 0}, "on_each_pair's_order": {"agree": 3, "disagree": 0}, "mean_difference": -0.143, "mean_absolute_difference_as_percent_of_the_mean_size": 4.4, "mean_absolute_difference_in_changes_between_members_as_percent_of_their_mean_size": 2.7}, "RPBE against r²SCAN+rVV10": {"on_each_member's_sign": {"agree": 3, "disagree": 0}, "on_each_pair's_order": {"agree": 3, "disagree": 0}, "mean_difference": -2.11, "mean_absolute_difference_as_percent_of_the_mean_size": 65.1, "mean_absolute_difference_in_changes_between_members_as_percent_of_their_mean_size": 15.1}}}, {"quantity": "the energy of the whole removal from this site, in eV", "methods_and_checks": ["A model of a step in thermal atomic layer etching. Materials and reagents are varied systematically, so this pair needn't be a known or workable etch. Each value is the energy of its equation's right side less the left, so a large positive one is a very unfavourable step. What isn't in square brackets is a gas. Each gas is the one written molecule, though some would condense or form dimers, as those of Al and Ga do strongly. Plane-wave PAW DFT, with no zero-point terms. Learned potentials proposed the structures, r²SCAN+rVV10 converged them, and any other method is a single point on those. RPBE has no dispersion term, so can put a state that dispersion binds, as it does a large adsorbed molecule, far too high. This sort missed our check against the temperatures at which chlorosilanes and TiCl₄ begin to etch fluoride powders, which tests only an order. Over 17 cases, the energy of an atom's whole removal from one flat face in r²SCAN+rVV10 put 28 of 38 like pairs (74%) in the measured order, where the mark was 75% and chance gives 50%. Those cases rest on seven slabs, and no other ligand or sort of surface was tested. With two or more ligands on the atom, one search alone can miss a far lower form. "], "members": [{"member": "1", "note": "[surface] + CH₄ → [vacancy] + AlF₂(CH₃) + HF. Its own record lists a doubt.", "r²SCAN+rVV10": 6.16, "HSE06-D3(BJ)": 5.56, "rev-vdW-DF2": 5.36, "RPBE": 4.06, "ωB97M-V": 5.89}, {"member": "2", "note": "[surface] + 2 CH₄ → [vacancy] + AlF(CH₃)₂ + 2 HF. Its own record lists a doubt.", "r²SCAN+rVV10": 8.19, "HSE06-D3(BJ)": 7.47, "rev-vdW-DF2": 7.32, "RPBE": 5.97, "ωB97M-V": 7.87}, {"member": "3", "note": "[surface] + 3 CH₄ → [vacancy] + Al(CH₃)₃ + 3 HF. Its own record lists a doubt.", "r²SCAN+rVV10": 10.36, "HSE06-D3(BJ)": 9.51, "rev-vdW-DF2": 9.42, "RPBE": 8.03, "ωB97M-V": 9.98}], "agreement": {"margin": 0.03, "all methods but RPBE": {"on_each_member's_sign": {"agree": 3, "disagree": 0}, "on_each_pair's_order": {"agree": 3, "disagree": 0}}, "all methods": {"on_each_member's_sign": {"agree": 3, "disagree": 0}, "on_each_pair's_order": {"agree": 3, "disagree": 0}}, "HSE06-D3(BJ) against r²SCAN+rVV10": {"on_each_member's_sign": {"agree": 3, "disagree": 0}, "on_each_pair's_order": {"agree": 3, "disagree": 0}, "mean_difference": -0.723, "mean_absolute_difference_as_percent_of_the_mean_size": 8.8, "mean_absolute_difference_in_changes_between_members_as_percent_of_their_mean_size": 6.0}, "rev-vdW-DF2 against r²SCAN+rVV10": {"on_each_member's_sign": {"agree": 3, "disagree": 0}, "on_each_pair's_order": {"agree": 3, "disagree": 0}, "mean_difference": -0.87, "mean_absolute_difference_as_percent_of_the_mean_size": 10.6, "mean_absolute_difference_in_changes_between_members_as_percent_of_their_mean_size": 3.3}, "ωB97M-V against r²SCAN+rVV10": {"on_each_member's_sign": {"agree": 3, "disagree": 0}, "on_each_pair's_order": {"agree": 3, "disagree": 0}, "mean_difference": -0.323, "mean_absolute_difference_as_percent_of_the_mean_size": 3.9, "mean_absolute_difference_in_changes_between_members_as_percent_of_their_mean_size": 2.6}, "RPBE against r²SCAN+rVV10": {"on_each_member's_sign": {"agree": 3, "disagree": 0}, "on_each_pair's_order": {"agree": 3, "disagree": 0}, "mean_difference": -2.22, "mean_absolute_difference_as_percent_of_the_mean_size": 26.9, "mean_absolute_difference_in_changes_between_members_as_percent_of_their_mean_size": 5.5}}}, {"quantity": "the energy to take up the last ligand from another reagent, in eV", "methods_and_checks": ["A model of a step in thermal atomic layer etching. Materials and reagents are varied systematically, so this pair needn't be a known or workable etch. Each value is the energy of its equation's right side less the left, so a large positive one is a very unfavourable step. What isn't in square brackets is a gas. Each gas is the one written molecule, though some would condense or form dimers, as those of Al and Ga do strongly. Plane-wave PAW DFT, with no zero-point terms. Learned potentials proposed the structures, r²SCAN+rVV10 converged them, and any other method is a single point on those. RPBE has no dispersion term, so can put a state that dispersion binds, as it does a large adsorbed molecule, far too high. This sort missed our check against the temperatures at which chlorosilanes and TiCl₄ begin to etch fluoride powders, which tests only an order. Over 17 cases, the energy of an atom's whole removal from one flat face in r²SCAN+rVV10 put 28 of 38 like pairs (74%) in the measured order, where the mark was 75% and chance gives 50%. Those cases rest on seven slabs, and no other ligand or sort of surface was tested. With two or more ligands on the atom, one search alone can miss a far lower form. "], "members": [{"member": "1", "note": "[surface] + Al(CH₃)₃ → [Al with 1 CH₃] + AlF(CH₃)₂. Its own record lists a doubt.", "r²SCAN+rVV10": -0.22, "HSE06-D3(BJ)": -0.24, "rev-vdW-DF2": -0.29, "RPBE": -0.25, "ωB97M-V": -0.26}, {"member": "2", "note": "[Al with 1 CH₃] + Al(CH₃)₃ → [Al with 2 CH₃] + AlF(CH₃)₂. By DFT, the surface with 2 CH₃ on its Al atom and 2 F fewer is metastable by about 0.3 eV. Its own record lists a doubt.", "r²SCAN+rVV10": 0.88, "HSE06-D3(BJ)": 0.82, "rev-vdW-DF2": 0.84, "RPBE": 1.08, "ωB97M-V": 0.86}, {"member": "3", "note": "[Al with 2 CH₃] + Al(CH₃)₃ → [Al with 3 CH₃] + AlF(CH₃)₂. By a learned potential, the surface with 3 CH₃ on its Al atom and 3 F fewer is metastable by about 0.8 eV. Its own record lists a doubt.", "r²SCAN+rVV10": 0.84, "HSE06-D3(BJ)": 0.78, "rev-vdW-DF2": 0.77, "RPBE": 0.92, "ωB97M-V": 0.82}], "agreement": {"margin": 0.03, "all methods but RPBE": {"on_each_member's_sign": {"agree": 3, "disagree": 0}, "on_each_pair's_order": {"agree": 3, "disagree": 0}}, "all methods": {"on_each_member's_sign": {"agree": 3, "disagree": 0}, "on_each_pair's_order": {"agree": 3, "disagree": 0}}, "HSE06-D3(BJ) against r²SCAN+rVV10": {"on_each_member's_sign": {"agree": 3, "disagree": 0}, "on_each_pair's_order": {"agree": 3, "disagree": 0}, "mean_difference": -0.0467, "mean_absolute_difference_as_percent_of_the_mean_size": 7.2, "mean_absolute_difference_in_changes_between_members_as_percent_of_their_mean_size": 3.6}, "rev-vdW-DF2 against r²SCAN+rVV10": {"on_each_member's_sign": {"agree": 3, "disagree": 0}, "on_each_pair's_order": {"agree": 3, "disagree": 0}, "mean_difference": -0.06, "mean_absolute_difference_as_percent_of_the_mean_size": 9.3, "mean_absolute_difference_in_changes_between_members_as_percent_of_their_mean_size": 2.7}, "ωB97M-V against r²SCAN+rVV10": {"on_each_member's_sign": {"agree": 3, "disagree": 0}, "on_each_pair's_order": {"agree": 3, "disagree": 0}, "mean_difference": -0.0267, "mean_absolute_difference_as_percent_of_the_mean_size": 4.1, "mean_absolute_difference_in_changes_between_members_as_percent_of_their_mean_size": 1.8}, "RPBE against r²SCAN+rVV10": {"on_each_member's_sign": {"agree": 3, "disagree": 0}, "on_each_pair's_order": {"agree": 3, "disagree": 0}, "mean_difference": 0.0833, "mean_absolute_difference_as_percent_of_the_mean_size": 16.0, "mean_absolute_difference_in_changes_between_members_as_percent_of_their_mean_size": 20.9}}}, {"quantity": "the energy of the whole removal from this site by that reagent, in eV", "methods_and_checks": ["A model of a step in thermal atomic layer etching. Materials and reagents are varied systematically, so this pair needn't be a known or workable etch. Each value is the energy of its equation's right side less the left, so a large positive one is a very unfavourable step. What isn't in square brackets is a gas. Each gas is the one written molecule, though some would condense or form dimers, as those of Al and Ga do strongly. Plane-wave PAW DFT, with no zero-point terms. Learned potentials proposed the structures, r²SCAN+rVV10 converged them, and any other method is a single point on those. RPBE has no dispersion term, so can put a state that dispersion binds, as it does a large adsorbed molecule, far too high. This sort missed our check against the temperatures at which chlorosilanes and TiCl₄ begin to etch fluoride powders, which tests only an order. Over 17 cases, the energy of an atom's whole removal from one flat face in r²SCAN+rVV10 put 28 of 38 like pairs (74%) in the measured order, where the mark was 75% and chance gives 50%. Those cases rest on seven slabs, and no other ligand or sort of surface was tested. With two or more ligands on the atom, one search alone can miss a far lower form. "], "members": [{"member": "1", "note": "[surface] + Al(CH₃)₃ → [vacancy] + AlF₂(CH₃) + AlF(CH₃)₂. Its own record lists a doubt.", "r²SCAN+rVV10": 3.99, "HSE06-D3(BJ)": 3.52, "rev-vdW-DF2": 3.25, "RPBE": 2.0, "ωB97M-V": 3.77}, {"member": "2", "note": "[surface] + 2 Al(CH₃)₃ → [vacancy] + 3 AlF(CH₃)₂. Its own record lists a doubt.", "r²SCAN+rVV10": 3.85, "HSE06-D3(BJ)": 3.39, "rev-vdW-DF2": 3.11, "RPBE": 1.85, "ωB97M-V": 3.64}, {"member": "3", "note": "[surface] + 2 Al(CH₃)₃ → [vacancy] + 3 AlF(CH₃)₂. Its own record lists a doubt.", "r²SCAN+rVV10": 3.85, "HSE06-D3(BJ)": 3.39, "rev-vdW-DF2": 3.11, "RPBE": 1.85, "ωB97M-V": 3.64}], "agreement": {"margin": 0.03, "all methods but RPBE": {"on_each_member's_sign": {"agree": 3, "disagree": 0}, "on_each_pair's_order": {"agree": 2, "disagree": 0, "too_close_to_tell": 1}}, "all methods": {"on_each_member's_sign": {"agree": 3, "disagree": 0}, "on_each_pair's_order": {"agree": 2, "disagree": 0, "too_close_to_tell": 1}}, "HSE06-D3(BJ) against r²SCAN+rVV10": {"on_each_member's_sign": {"agree": 3, "disagree": 0}, "on_each_pair's_order": {"agree": 2, "disagree": 0, "too_close_to_tell": 1}, "mean_difference": -0.463, "mean_absolute_difference_as_percent_of_the_mean_size": 11.9, "mean_absolute_difference_in_changes_between_members_as_percent_of_their_mean_size": 7.1}, "rev-vdW-DF2 against r²SCAN+rVV10": {"on_each_member's_sign": {"agree": 3, "disagree": 0}, "on_each_pair's_order": {"agree": 2, "disagree": 0, "too_close_to_tell": 1}, "mean_difference": -0.74, "mean_absolute_difference_as_percent_of_the_mean_size": 19.0, "mean_absolute_difference_in_changes_between_members_as_percent_of_their_mean_size": 0.0}, "ωB97M-V against r²SCAN+rVV10": {"on_each_member's_sign": {"agree": 3, "disagree": 0}, "on_each_pair's_order": {"agree": 2, "disagree": 0, "too_close_to_tell": 1}, "mean_difference": -0.213, "mean_absolute_difference_as_percent_of_the_mean_size": 5.5, "mean_absolute_difference_in_changes_between_members_as_percent_of_their_mean_size": 7.1}, "RPBE against r²SCAN+rVV10": {"on_each_member's_sign": {"agree": 3, "disagree": 0}, "on_each_pair's_order": {"agree": 2, "disagree": 0, "too_close_to_tell": 1}, "mean_difference": -2.0, "mean_absolute_difference_as_percent_of_the_mean_size": 51.2, "mean_absolute_difference_in_changes_between_members_as_percent_of_their_mean_size": 7.1}}}]}